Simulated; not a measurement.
{"material": "Zn on CdS(10-10)", "family": "semiconductors under one contact", "design": {"semiconductor": "CdS", "face": "(10-10)", "contact": "Zn"}, "name": "Zn on CdS(10-10)", "semiconductor": "CdS", "semiconductor_face": "(10-10)", "contact": "Zn", "contact_structure": "hcp", "contact_space_group": "P6_3/mmc", "spin": "none, so any magnetic order is left out", "terminating_element": null, "segregated_element": null, "method": "Periodic cells of alternating semiconductor and contact, each with two interfaces and its own orientation of the contact, which takes the strain. The learned potential PET-MAD chose each cell's endings and arrangement. Our DFT code then relaxed all but the semiconductor's middle in r²SCAN (PAW, 480 eV). A barrier joins r²SCAN's Fermi level to the bulk's HSE06 band edges through the electrostatic potential in that middle, with spin–orbit coupling in the valence edge. It and the interface energy are means of the cell's two interfaces. The interface energy is against the bulk semiconductor and the strained contact, whose strain energy is r²SCAN's, at the chemical potentials given, which are in the middle of any range that is left free, and against the pure element for any added atoms. What any stress in that crystal adds to their difference is taken out. The comparison with measurements doesn't test that strain energy. The interface energy with no reservoir has each cell at the potentials that favour it least, of those that the two crystals allow. A relaxation has settled once its forces are under 0.12 eV/Å and the next step promises under 0.03 eV, or once they are under 0.35 eV/Å and two steps have gained under 0.03 eV.", "check_against_measurements": {"summary": "The calculated electron barriers were compared with 84 published values, for cleanly laid metals and a few silicides on 16 semiconductors, and their difference between two semiconductors under one contact was 0.42 eV off (root mean square), or 0.38 eV without two partly finished cases. Diamond, SiC, GaN and ZnO were then set aside, as their barriers had been 0.6 to 1.2 eV off in separate checks of changing the contact, and on the other eleven it was 0.30 eV off, against 0.58 eV for predicting none, with barriers that were 0.16 eV too low on average, and nearly 0.4 eV on ZnS, ZnTe and CdTe. The difference between two contacts on one III–V crystal was worse than predicting none, and so was that between two nitrides or other such compounds on Si or Ge. On Ge, counting a later comparison, six of the seven contacts that were calculated under 0.35 eV measure 0.49 to 0.60. The ordered alloys, InAs, GaSb, AlSb, AlP, BP, BAs, BeTe, CdSe, the polar faces of CdS, compound contacts on any of these but Si and Ge, hole barriers, interface energies and the effect of changing the face are unchecked.", "properties": {"electron barrier": {"bar": "missed, with an error in a change of 0.42 eV, against a bar of 0.40 and 1.50 for predicting no change, once two partly finished cases are counted", "least_change_taken_as_resolved": "0.45 eV"}}, "failed": {"a barrier's change between two contacts on one III–V crystal": "an error in a change of 0.22 eV, against a bar of 0.40 and 0.17 for predicting no change", "a barrier's change between two nitrides or other such compounds on Si or Ge": "an error in a change of 0.36 eV, against a bar of 0.40 and 0.26 for predicting no change"}}, "notes": ["every interface is clean and at 0 K; the search lets the outer 3 to 4 Å of each crystal mix, which for a reactive metal can take up most or all of the contact, as that may be only 11 Å thick", "the search is short and can miss the lowest arrangement, and the barriers have no image lowering or band bending", "the k-mesh is shifted to leave out the zone's centre, so states at a band's very edge aren't sampled; a negative barrier means that the Fermi level lies in the band, and its size is rough", "VASP supplied the band edges' small steps from the k-mesh to the true extrema, and the spin–orbit shift"], "caution": "Some of these results are doubtful; see the notes after them.", "electron_barrier_eV": 0.25, "hole_barrier_eV": 1.92, "hse06_band_gap_eV": 2.16, "interface_energy_J_per_m2": 0.05, "interface_energy_with_no_reservoir_J_per_m2": 0.54, "values_are": "means over the cells", "cells_without_a_result": 0, "barrier_standard_error_eV": 0.08, "barrier_standard_error_is": "from the 0.14 eV by which such a contact's cells usually scatter", "chemical_potentials_against_the_elements_eV": {"Cd": -0.81, "S": -0.81, "Zn": 0.0}, "cells": [{"contact_face": "(0001)", "contact_strains_percent": [5.8, -0.7], "area_angstrom2": 56.5, "formula": "Cd21S27Zn52", "electron_barrier_eV": 0.3, "hole_barrier_eV": 1.86, "interface_energy_J_per_m2": -0.07, "rough_electron_barriers_at_the_semiconductors_upper_and_lower_faces_from_the_field_in_its_middle_eV": [0.43, 0.17], "k_mesh": [4, 4, 1], "largest_force_eV_per_angstrom": 0.043, "relaxation_settled": true, "thickest_mixed_layer_angstrom": 1.1, "contact_atoms": 52, "contact_atoms_over_3.6_angstrom_from_the_semiconductors": 35, "structure_from_the_learned_potential": {"lattice_angstrom": [[4.17, 6.778, 0.0], [-4.17, 6.778, 0.0], [-1.417, -2.124, 36.012]], "species": ["Zn", "Zn", "Zn", "Zn", "Zn", "Zn", "Zn", "Zn", "Zn", "Zn", "Zn", "Zn", "Zn", "Zn", "Zn", "Zn", "Zn", "Zn", "S", "S", "S", "S", "Cd", "Zn", "S", "S", "Cd", "Cd", "Cd", "S", "Cd", "S", "Cd", "S", "Cd", "S", "Cd", "S", "Cd", "S", "Cd", "S", "Cd", "S", "Cd", "S", "Cd", "S", "Cd", "S", "Cd", "S", "Cd", "S", "Cd", "S", "Cd", "S", "Cd", "S", "Cd", "Cd", "S", "S", "S", "S", "Zn", "Zn", "S", "Zn", "Zn", "Zn", "Zn", "Zn", "Zn", "Zn", "Zn", "Zn", "Zn", "Zn", "Zn", "Zn", "Zn", "Zn", "Zn", "Zn", "Zn", "Zn", "Zn", "Zn", "Zn", "Zn", "Zn", "Zn", "Zn", "Zn", "Zn", "Zn", "Zn", "Zn"], "cartesian_positions_angstrom": [[0.736, 7.07, -15.79], [3.444, 7.063, -15.764], [0.62, 2.578, -15.74], [-0.594, 9.346, -15.735], [-2.068, 7.107, -15.692], [-0.741, 4.841, -15.493], [0.754, 11.628, -15.506], [2.091, 9.294, -15.122], [-2.071, 10.09, -13.752], [3.356, 5.622, -13.616], [0.861, 5.614, -13.641], [-0.672, 7.765, -13.607], [-3.448, 7.769, -13.581], [-0.496, 3.3, -13.225], [0.521, 10.081, -13.221], [2.095, 7.826, -12.877], [-0.105, 6.796, -11.323], [0.075, 0.027, -11.297], [0.176, 11.134, -11.084], [-0.184, 4.358, -11.086], [-2.095, 7.598, -10.222], [2.079, 7.747, -10.243], [2.078, 3.396, -10.199], [-2.086, 3.386, -9.984], [-2.086, 4.157, -7.812], [2.085, 4.261, -7.815], [-2.087, 6.72, -7.809], [2.084, 6.813, -7.804], [0.025, 3.385, -6.596], [0.013, 0.828, -6.637], [-0.026, 10.162, -6.597], [-0.017, 7.605, -6.637], [0.0, 0.003, -4.214], [0.0, 11.004, -4.214], [0.0, 6.781, -4.214], [0.0, 4.226, -4.214], [2.085, 3.392, -3.01], [-2.085, 7.615, -3.01], [-2.085, 3.392, -3.01], [2.085, 7.615, -3.01], [-2.085, 6.781, -0.602], [-2.085, 4.226, -0.602], [2.085, 6.781, -0.602], [2.085, 4.226, -0.602], [0.0, 10.169, 0.602], [0.0, 7.615, 0.602], [0.0, 3.392, 0.602], [0.0, 0.837, 0.602], [0.0, 6.781, 3.01], [0.0, 4.226, 3.01], [0.0, 0.003, 3.01], [0.0, 11.004, 3.01], [-2.085, 3.392, 4.214], [2.085, 7.615, 4.214], [2.085, 3.392, 4.214], [-2.085, 7.615, 4.214], [2.087, 6.828, 6.64], [2.089, 4.258, 6.623], [-2.084, 6.767, 6.596], [-2.08, 4.214, 6.607], [0.0, 10.183, 7.794], [0.01, 3.406, 7.798], [-0.034, 7.622, 7.833], [0.037, 0.845, 7.834], [0.135, 11.307, 10.118], [-0.128, 4.518, 10.128], [-0.065, 7.061, 10.116], [0.067, 0.295, 10.12], [2.082, 7.997, 10.662], [-2.087, 3.66, 11.102], [-0.767, 9.642, 11.466], [0.751, 2.836, 11.474], [-2.076, 7.554, 11.547], [2.075, 7.834, 13.012], [-2.094, 5.72, 13.344], [0.493, 1.115, 13.608], [-0.489, 7.882, 13.618], [-2.084, 10.18, 13.665], [-0.79, 3.447, 13.628], [0.78, 10.22, 13.663], [0.774, 5.651, 13.681], [-0.755, 12.41, 13.659], [0.651, 2.666, 15.943], [-2.087, 7.234, 15.849], [-0.728, 4.953, 15.779], [3.427, 7.195, 15.881], [0.724, 11.734, 15.837], [2.084, 9.444, 15.928], [2.073, 4.907, 15.948], [-0.66, 9.45, 15.923], [0.715, 7.186, 15.975], [-3.461, 7.963, 18.22], [-2.057, 5.684, 17.997], [-0.661, 3.386, 18.2], [-0.678, 12.463, 18.075], [0.709, 10.213, 18.23], [2.07, 7.972, 18.166], [-2.114, 10.168, 18.184], [-0.675, 7.974, 18.209], [0.678, 5.693, 18.156]]}, "structure_relaxed_in_r2scan": {"lattice_angstrom": [[4.17, 6.778, 0.0], [-4.17, 6.778, 0.0], [-1.369, -2.293, 35.804]], "species": ["Zn", "Zn", "Zn", "Zn", "Zn", "Zn", "Zn", "Zn", "Zn", "Zn", "Zn", "Zn", "Zn", "Zn", "Zn", "Zn", "Zn", "Zn", "S", "S", "S", "S", "Cd", "Zn", "S", "S", "Cd", "Cd", "Cd", "S", "Cd", "S", "Cd", "S", "Cd", "S", "Cd", "S", "Cd", "S", "Cd", "S", "Cd", "S", "Cd", "S", "Cd", "S", "Cd", "S", "Cd", "S", "Cd", "S", "Cd", "S", "Cd", "S", "Cd", "S", "Cd", "Cd", "S", "S", "S", "S", "Zn", "Zn", "S", "Zn", "Zn", "Zn", "Zn", "Zn", "Zn", "Zn", "Zn", "Zn", "Zn", "Zn", "Zn", "Zn", "Zn", "Zn", "Zn", "Zn", "Zn", "Zn", "Zn", "Zn", "Zn", "Zn", "Zn", "Zn", "Zn", "Zn", "Zn", "Zn", "Zn", "Zn"], "cartesian_positions_angstrom": [[0.71, 7.158, -15.666], [3.409, 7.16, -15.655], [0.634, 2.687, -15.605], [-0.657, 9.44, -15.636], [-2.091, 7.199, -15.641], [-0.78, 4.965, -15.447], [0.714, 11.756, -15.458], [2.078, 9.488, -15.45], [-2.074, 10.149, -13.631], [3.338, 5.658, -13.559], [0.845, 5.635, -13.586], [-0.734, 7.798, -13.507], [-3.437, 7.775, -13.497], [-0.579, 3.33, -13.295], [0.58, 10.125, -13.273], [2.056, 7.922, -13.197], [-0.041, 6.779, -11.272], [0.109, -0.056, -11.285], [0.21, 11.045, -11.078], [-0.172, 4.29, -11.117], [-2.063, 7.523, -10.186], [2.109, 7.675, -10.263], [2.095, 3.32, -10.218], [-2.063, 3.305, -10.004], [-2.07, 4.102, -7.816], [2.092, 4.228, -7.824], [-2.073, 6.664, -7.796], [2.095, 6.788, -7.84], [0.043, 3.35, -6.6], [0.023, 0.798, -6.628], [-0.022, 10.133, -6.605], [-0.002, 7.58, -6.627], [0.0, 0.003, -4.214], [0.0, 11.004, -4.214], [0.0, 6.781, -4.214], [0.0, 4.226, -4.214], [2.085, 3.392, -3.01], [-2.085, 7.615, -3.01], [-2.085, 3.392, -3.01], [2.085, 7.615, -3.01], [-2.085, 6.781, -0.602], [-2.085, 4.226, -0.602], [2.085, 6.781, -0.602], [2.085, 4.226, -0.602], [0.0, 10.169, 0.602], [0.0, 7.615, 0.602], [0.0, 3.392, 0.602], [0.0, 0.837, 0.602], [0.0, 6.781, 3.01], [0.0, 4.226, 3.01], [0.0, 0.003, 3.01], [0.0, 11.004, 3.01], [-2.085, 3.392, 4.214], [2.085, 7.615, 4.214], [2.085, 3.392, 4.214], [-2.085, 7.615, 4.214], [2.082, 6.831, 6.662], [2.077, 4.268, 6.62], [-2.088, 6.782, 6.621], [-2.092, 4.234, 6.598], [-0.008, 10.198, 7.812], [-0.008, 3.433, 7.821], [-0.039, 7.64, 7.855], [0.033, 0.875, 7.842], [0.136, 11.352, 10.109], [-0.172, 4.564, 10.139], [-0.034, 7.105, 10.16], [0.033, 0.338, 10.142], [2.084, 8.022, 10.713], [-2.113, 3.659, 11.117], [-0.797, 9.806, 11.538], [0.814, 2.971, 11.467], [-2.085, 7.622, 11.552], [2.081, 7.841, 13.108], [-2.082, 5.734, 13.452], [0.519, 1.123, 13.627], [-0.514, 7.886, 13.604], [-2.112, 10.178, 13.686], [-0.765, 3.452, 13.665], [0.796, 10.219, 13.662], [0.754, 5.657, 13.698], [-0.734, 12.405, 13.664], [0.674, 2.656, 15.868], [-2.101, 7.209, 15.819], [-0.71, 4.931, 15.811], [3.466, 7.172, 15.844], [0.741, 11.694, 15.818], [2.092, 9.405, 15.836], [2.07, 4.916, 15.913], [-0.692, 9.437, 15.853], [0.703, 7.168, 15.885], [-3.455, 7.909, 18.144], [-2.07, 5.627, 17.938], [-0.666, 3.341, 18.115], [-0.654, 12.408, 17.994], [0.713, 10.14, 18.086], [2.1, 7.918, 18.047], [-2.127, 10.135, 18.1], [-0.705, 7.929, 18.075], [0.669, 5.665, 18.075]]}}, {"contact_face": "(0001)", "contact_strains_percent": [0.9, -6.4], "area_angstrom2": 84.8, "formula": "Cd38S42Zn91", "electron_barrier_eV": 0.27, "hole_barrier_eV": 1.89, "interface_energy_J_per_m2": 0.03, "k_mesh": [4, 4, 1], "largest_force_eV_per_angstrom": 0.071, "relaxation_settled": true, "thickest_mixed_layer_angstrom": 1.7, "contact_atoms": 91, "contact_atoms_over_3.6_angstrom_from_the_semiconductors": 66, "structure_from_the_learned_potential": {"lattice_angstrom": [[4.17, 6.778, 0.0], [-8.341, 6.778, 0.0], [0.224, -4.692, 40.522]], "species": ["Zn", "Zn", "Zn", "Zn", "Zn", "Zn", "Zn", "Zn", "Zn", "Zn", "Zn", "Zn", "Zn", "Zn", "Zn", "Zn", "Zn", "Zn", "Zn", "Zn", "Zn", "Zn", "Zn", "Zn", "Zn", "Zn", "Zn", "Zn", "Zn", "Cd", "S", "Zn", "S", "S", "Zn", "S", "S", "S", "Cd", "Cd", "Cd", "Cd", "Cd", "S", "S", "S", "Cd", "Cd", "S", "Cd", "S", "Cd", "S", "Cd", "S", "Cd", "S", "Cd", "S", "Cd", "S", "Cd", "S", "Cd", "S", "Cd", "S", "Cd", "S", "Cd", "S", "Cd", "S", "Cd", "S", "Cd", "S", "Cd", "S", "Cd", "S", "Cd", "S", "Cd", "S", "Cd", "S", "Cd", "S", "Cd", "S", "Cd", "S", "Cd", "S", "S", "S", "S", "Cd", "Cd", "Cd", "Cd", "Cd", "Cd", "S", "S", "S", "S", "S", "Zn", "S", "Zn", "Cd", "Zn", "Zn", "Zn", "Zn", "Zn", "Zn", "Zn", "Zn", "Zn", "Zn", "Zn", "Zn", "Zn", "Zn", "Zn", "Zn", "Zn", "Zn", "Zn", "Zn", "Zn", "Zn", "Zn", "Zn", "Zn", "Zn", "Zn", "Zn", "Zn", "Zn", "Zn", "Zn", "Zn", "Zn", "Zn", "Zn", "Zn", "Zn", "Zn", "Zn", "Zn", "Zn", "Zn", "Zn", "Zn", "Zn", "Zn", "Zn", "Zn", "Zn", "Zn", "Zn", "Zn", "Zn", "Zn", "Zn", "Zn", "Zn"], "cartesian_positions_angstrom": [[1.796, 4.109, -16.587], [-2.242, 1.802, -16.879], [-1.907, 6.373, -17.032], [-1.646, 10.877, -16.741], [-3.049, 8.625, -16.588], [3.151, 6.34, -16.403], [-3.368, 3.954, -15.981], [0.266, 1.842, -16.149], [-5.515, 8.558, -16.087], [-6.812, 6.359, -15.921], [-0.83, 4.107, -16.534], [0.57, 6.338, -16.003], [-0.554, 8.567, -16.086], [-4.28, 6.333, -16.032], [-4.063, 10.792, -15.652], [-2.299, 5.382, -14.294], [2.453, 5.174, -14.173], [-2.123, 9.673, -14.211], [1.24, 2.85, -13.922], [-1.386, 2.86, -14.238], [-0.112, 0.615, -13.85], [-0.85, 7.411, -13.775], [-3.192, 11.91, -13.367], [0.047, 5.043, -13.386], [-4.873, 5.261, -13.587], [1.629, 7.431, -13.289], [-4.68, 9.727, -13.248], [0.387, 9.629, -13.367], [-6.096, 7.482, -12.745], [-3.353, 7.435, -12.703], [-4.119, 4.157, -11.438], [0.031, 6.867, -11.168], [-4.161, 11.083, -11.159], [-0.006, 4.496, -11.079], [4.024, 6.702, -11.205], [-2.005, 7.579, -10.35], [-6.514, 7.582, -10.289], [2.079, 7.582, -10.244], [-2.087, 3.396, -10.16], [1.997, 3.318, -10.085], [-1.964, 10.11, -10.147], [-2.109, 6.747, -7.91], [-6.265, 6.75, -7.857], [-2.098, 4.196, -7.776], [-2.068, 10.979, -7.79], [2.106, 4.206, -7.736], [2.078, 6.754, -7.771], [-4.172, 3.352, -6.58], [-0.036, 7.579, -6.655], [-4.141, 10.123, -6.584], [-4.176, 7.574, -6.671], [-0.004, 3.374, -6.589], [0.004, 0.821, -6.635], [0.0, 6.781, -4.214], [0.0, 4.226, -4.214], [-4.17, 6.781, -4.214], [-4.17, 4.226, -4.214], [0.0, 0.003, -4.214], [-4.17, 11.004, -4.214], [-2.085, 3.392, -3.01], [2.085, 7.615, -3.01], [-2.085, 10.169, -3.01], [-2.085, 7.615, -3.01], [2.085, 3.392, -3.01], [-6.256, 7.615, -3.01], [2.085, 6.781, -0.602], [2.085, 4.226, -0.602], [-2.085, 6.781, -0.602], [-2.085, 4.226, -0.602], [-6.256, 6.781, -0.602], [-2.085, 11.004, -0.602], [0.0, 3.392, 0.602], [0.0, 0.837, 0.602], [-4.17, 3.392, 0.602], [0.0, 7.615, 0.602], [-4.17, 10.169, 0.602], [-4.17, 7.615, 0.602], [0.0, 0.003, 3.01], [-4.17, 11.004, 3.01], [0.0, 6.781, 3.01], [0.0, 4.226, 3.01], [-4.17, 6.781, 3.01], [-4.17, 4.226, 3.01], [2.085, 3.392, 4.214], [-6.256, 7.615, 4.214], [-2.085, 3.392, 4.214], [2.085, 7.615, 4.214], [-2.085, 10.169, 4.214], [-2.085, 7.615, 4.214], [-6.255, 6.734, 6.579], [-2.071, 10.96, 6.658], [2.074, 6.756, 6.587], [2.083, 4.199, 6.654], [-2.068, 6.759, 6.589], [-2.103, 4.205, 6.645], [0.002, 0.827, 7.742], [-4.17, 7.574, 7.761], [0.004, 7.579, 7.81], [-4.166, 10.122, 7.815], [-4.161, 3.353, 7.869], [-0.017, 3.38, 7.82], [-4.191, 13.491, 10.09], [-4.117, 6.717, 10.128], [0.009, 6.789, 10.227], [-4.147, 10.942, 10.277], [-4.152, 4.16, 10.345], [-0.103, 4.225, 10.276], [-2.095, 7.847, 11.172], [2.13, 7.819, 11.168], [-2.084, 10.22, 11.234], [-6.248, 7.512, 11.258], [-2.09, 3.414, 11.327], [2.005, 3.319, 11.533], [-6.516, 6.385, 13.342], [-2.537, 8.498, 13.466], [-1.847, 1.608, 13.473], [-0.331, 4.106, 13.454], [-3.744, 10.841, 13.381], [-1.212, 10.873, 13.762], [-5.015, 8.648, 13.964], [-2.813, 4.001, 13.889], [-4.029, 6.269, 14.248], [0.652, 1.772, 14.305], [2.094, 4.12, 14.141], [-1.474, 6.29, 14.156], [3.582, 6.292, 14.272], [-0.079, 8.628, 14.445], [0.992, 6.327, 14.558], [-1.21, 2.751, 15.874], [-5.852, 7.355, 16.017], [-1.936, 9.596, 16.079], [-3.114, 11.846, 16.096], [-3.32, 7.334, 16.608], [-4.375, 9.699, 16.875], [-2.164, 5.042, 16.392], [-4.77, 5.147, 16.674], [2.617, 5.242, 16.45], [1.385, 2.945, 16.454], [-0.641, 7.258, 16.59], [-3.638, 2.839, 16.872], [0.0, 0.575, 16.761], [-1.535, 6.212, 18.825], [-2.569, 8.558, 18.71], [-5.08, 8.477, 19.137], [2.163, 3.955, 18.711], [1.008, 6.22, 18.317], [-0.047, 8.42, 19.264], [-1.17, 10.753, 18.877], [-3.663, 10.766, 19.494], [3.501, 6.238, 19.038], [-1.792, 1.686, 18.298], [-2.782, 3.94, 19.148], [-3.986, 6.228, 19.59], [-6.445, 6.242, 18.545], [0.681, 1.73, 19.122], [-0.363, 4.019, 18.151], [-2.12, 5.13, 21.318], [-3.222, 7.338, 22.187], [-5.721, 7.252, 21.348], [-6.824, 9.608, 21.264], [0.386, 5.053, 21.972], [-0.711, 7.314, 21.539], [-1.85, 9.571, 21.217], [-4.331, 9.579, 21.915], [-5.493, 11.835, 21.217], [1.768, 7.292, 20.904], [-3.473, 2.733, 21.745], [-4.597, 5.018, 22.048], [-2.982, 11.819, 21.831], [-8.268, 7.428, 21.804], [-0.989, 2.884, 20.887]]}, "structure_relaxed_in_r2scan": {"lattice_angstrom": [[4.17, 6.778, 0.0], [-8.341, 6.778, 0.0], [0.183, -4.691, 40.397]], "species": ["Zn", "Zn", "Zn", "Zn", "Zn", "Zn", "Zn", "Zn", "Zn", "Zn", "Zn", "Zn", "Zn", "Zn", "Zn", "Zn", "Zn", "Zn", "Zn", "Zn", "Zn", "Zn", "Zn", "Zn", "Zn", "Zn", "Zn", "Zn", "Zn", "Cd", "S", "Zn", "S", "S", "Zn", "S", "S", "S", "Cd", "Cd", "Cd", "Cd", "Cd", "S", "S", "S", "Cd", "Cd", "S", "Cd", "S", "Cd", "S", "Cd", "S", "Cd", "S", "Cd", "S", "Cd", "S", "Cd", "S", "Cd", "S", "Cd", "S", "Cd", "S", "Cd", "S", "Cd", "S", "Cd", "S", "Cd", "S", "Cd", "S", "Cd", "S", "Cd", "S", "Cd", "S", "Cd", "S", "Cd", "S", "Cd", "S", "Cd", "S", "Cd", "S", "S", "S", "S", "Cd", "Cd", "Cd", "Cd", "Cd", "Cd", "S", "S", "S", "S", "S", "Zn", "S", "Zn", "Cd", "Zn", "Zn", "Zn", "Zn", "Zn", "Zn", "Zn", "Zn", "Zn", "Zn", "Zn", "Zn", "Zn", "Zn", "Zn", "Zn", "Zn", "Zn", "Zn", "Zn", "Zn", "Zn", "Zn", "Zn", "Zn", "Zn", "Zn", "Zn", "Zn", "Zn", "Zn", "Zn", "Zn", "Zn", "Zn", "Zn", "Zn", "Zn", "Zn", "Zn", "Zn", "Zn", "Zn", "Zn", "Zn", "Zn", "Zn", "Zn", "Zn", "Zn", "Zn", "Zn", "Zn", "Zn", "Zn", "Zn", "Zn", "Zn"], "cartesian_positions_angstrom": [[1.782, 4.09, -16.477], [-2.234, 1.783, -16.825], [-1.874, 6.383, -17.043], [-1.617, 10.901, -16.686], [-3.038, 8.62, -16.572], [3.165, 6.327, -16.36], [-3.362, 3.943, -15.941], [0.286, 1.842, -16.163], [-5.492, 8.549, -16.009], [-6.797, 6.374, -15.902], [-0.827, 4.117, -16.51], [0.579, 6.343, -16.006], [-0.56, 8.567, -16.087], [-4.259, 6.321, -16.085], [-4.06, 10.799, -15.68], [-2.287, 5.38, -14.285], [2.459, 5.182, -14.132], [-2.142, 9.676, -14.22], [1.252, 2.829, -13.952], [-1.389, 2.868, -14.233], [-0.143, 0.647, -13.832], [-0.868, 7.414, -13.763], [-3.184, 11.948, -13.42], [0.046, 5.028, -13.366], [-4.862, 5.258, -13.555], [1.598, 7.432, -13.331], [-4.679, 9.748, -13.242], [0.369, 9.642, -13.384], [-6.099, 7.485, -12.741], [-3.37, 7.447, -12.804], [-4.129, 4.13, -11.42], [0.01, 6.899, -11.146], [-4.166, 11.107, -11.172], [-0.004, 4.542, -11.045], [4.003, 6.729, -11.233], [-2.047, 7.572, -10.356], [-6.537, 7.592, -10.295], [2.067, 7.593, -10.232], [-2.074, 3.404, -10.173], [2.003, 3.332, -10.12], [-1.993, 10.097, -10.173], [-2.113, 6.748, -7.933], [-6.255, 6.744, -7.883], [-2.097, 4.198, -7.761], [-2.068, 10.978, -7.791], [2.104, 4.202, -7.736], [2.077, 6.748, -7.788], [-4.173, 3.345, -6.595], [-0.04, 7.575, -6.645], [-4.141, 10.122, -6.6], [-4.176, 7.576, -6.66], [-0.003, 3.362, -6.602], [0.009, 0.812, -6.631], [0.0, 6.781, -4.214], [0.0, 4.226, -4.214], [-4.17, 6.781, -4.214], [-4.17, 4.226, -4.214], [0.0, 0.003, -4.214], [-4.17, 11.004, -4.214], [-2.085, 3.392, -3.01], [2.085, 7.615, -3.01], [-2.085, 10.169, -3.01], [-2.085, 7.615, -3.01], [2.085, 3.392, -3.01], [-6.256, 7.615, -3.01], [2.085, 6.781, -0.602], [2.085, 4.226, -0.602], [-2.085, 6.781, -0.602], [-2.085, 4.226, -0.602], [-6.256, 6.781, -0.602], [-2.085, 11.004, -0.602], [0.0, 3.392, 0.602], [0.0, 0.837, 0.602], [-4.17, 3.392, 0.602], [0.0, 7.615, 0.602], [-4.17, 10.169, 0.602], [-4.17, 7.615, 0.602], [0.0, 0.003, 3.01], [-4.17, 11.004, 3.01], [0.0, 6.781, 3.01], [0.0, 4.226, 3.01], [-4.17, 6.781, 3.01], [-4.17, 4.226, 3.01], [2.085, 3.392, 4.214], [-6.256, 7.615, 4.214], [-2.085, 3.392, 4.214], [2.085, 7.615, 4.214], [-2.085, 10.169, 4.214], [-2.085, 7.615, 4.214], [-6.26, 6.729, 6.594], [-2.072, 10.96, 6.65], [2.069, 6.754, 6.605], [2.081, 4.201, 6.645], [-2.068, 6.757, 6.608], [-2.11, 4.205, 6.634], [-0.001, 0.838, 7.734], [-4.177, 7.581, 7.748], [0.002, 7.581, 7.813], [-4.168, 10.124, 7.842], [-4.162, 3.35, 7.898], [-0.023, 3.389, 7.848], [-4.202, 13.511, 10.109], [-4.138, 6.742, 10.146], [-0.012, 6.809, 10.274], [-4.143, 10.96, 10.276], [-4.147, 4.183, 10.348], [-0.119, 4.243, 10.278], [-2.118, 7.905, 11.134], [2.118, 7.847, 11.166], [-2.08, 10.258, 11.254], [-6.269, 7.529, 11.257], [-2.085, 3.427, 11.333], [2.002, 3.343, 11.555], [-6.526, 6.423, 13.377], [-2.539, 8.452, 13.455], [-1.868, 1.594, 13.491], [-0.35, 4.09, 13.62], [-3.745, 10.824, 13.44], [-1.236, 10.874, 13.835], [-5.009, 8.643, 14.002], [-2.846, 3.987, 13.936], [-4.026, 6.263, 14.149], [0.648, 1.742, 14.36], [2.101, 4.102, 14.16], [-1.485, 6.302, 14.304], [3.572, 6.272, 14.287], [-0.086, 8.604, 14.454], [0.986, 6.299, 14.61], [-1.191, 2.738, 15.942], [-5.832, 7.389, 16.076], [-1.91, 9.586, 16.12], [-3.085, 11.836, 16.083], [-3.275, 7.346, 16.481], [-4.393, 9.67, 16.827], [-2.131, 5.031, 16.507], [-4.742, 5.124, 16.548], [2.67, 5.213, 16.491], [1.361, 2.969, 16.467], [-0.636, 7.273, 16.634], [-3.606, 2.842, 16.831], [0.003, 0.552, 16.732], [-1.517, 6.217, 18.89], [-2.576, 8.537, 18.68], [-5.074, 8.482, 19.171], [2.158, 3.962, 18.742], [1.02, 6.206, 18.43], [-0.071, 8.429, 19.181], [-1.146, 10.758, 18.841], [-3.646, 10.77, 19.392], [3.528, 6.245, 19.04], [-1.802, 1.677, 18.329], [-2.792, 3.954, 19.116], [-4.007, 6.21, 19.563], [-6.438, 6.249, 18.539], [0.706, 1.758, 18.989], [-0.347, 4.027, 18.235], [-2.142, 5.109, 21.336], [-3.218, 7.352, 22.081], [-5.712, 7.272, 21.408], [-6.82, 9.587, 21.196], [0.38, 5.051, 21.867], [-0.723, 7.32, 21.472], [-1.853, 9.584, 21.236], [-4.341, 9.576, 21.836], [-5.478, 11.831, 21.206], [1.76, 7.292, 20.877], [-3.46, 2.744, 21.62], [-4.622, 5.006, 22.03], [-2.982, 11.826, 21.764], [-8.262, 7.416, 21.686], [-0.978, 2.89, 20.801]]}}, {"contact_face": "(0001)", "contact_strains_percent": [3.9, -2.5], "area_angstrom2": 84.8, "formula": "Cd34S40Zn98", "electron_barrier_eV": 0.17, "hole_barrier_eV": 2.0, "interface_energy_J_per_m2": 0.2, "rough_electron_barriers_at_the_semiconductors_upper_and_lower_faces_from_the_field_in_its_middle_eV": [0.34, -0.01], "k_mesh": [4, 2, 1], "largest_force_eV_per_angstrom": 0.038, "relaxation_settled": true, "thickest_mixed_layer_angstrom": 0.8, "contact_atoms": 98, "contact_atoms_over_3.6_angstrom_from_the_semiconductors": 75, "structure_from_the_learned_potential": {"lattice_angstrom": [[0.0, 6.778, 0.0], [-12.511, 0.0, 0.0], [3.13, 2.773, 39.638]], "species": ["Zn", "Zn", "Zn", "Zn", "Zn", "Zn", "Zn", "Zn", "Zn", "Zn", "Zn", "Zn", "Zn", "Zn", "Zn", "Zn", "Zn", "Zn", "Zn", "Zn", "Zn", "Zn", "Zn", "Zn", "S", "S", "S", "Zn", "Zn", "Zn", "S", "S", "S", "S", "Cd", "Cd", "Cd", "Cd", "S", "Cd", "S", "Cd", "S", "Cd", "S", "Cd", "S", "Cd", "S", "Cd", "S", "Cd", "S", "Cd", "S", "Cd", "S", "Cd", "S", "Cd", "S", "Cd", "S", "Cd", "S", "Cd", "S", "Cd", "S", "Cd", "S", "Cd", "S", "Cd", "S", "Cd", "S", "Cd", "S", "Cd", "S", "Cd", "S", "Cd", "S", "S", "S", "S", "Cd", "Cd", "Cd", "Cd", "Cd", "Cd", "S", "S", "S", "S", "S", "Zn", "S", "Zn", "Cd", "Zn", "Zn", "Zn", "Zn", "Zn", "Zn", "Zn", "Zn", "Zn", "Zn", "Zn", "Zn", "Zn", "Zn", "Zn", "Zn", "Zn", "Zn", "Zn", "Zn", "Zn", "Zn", "Zn", "Zn", "Zn", "Zn", "Zn", "Zn", "Zn", "Zn", "Zn", "Zn", "Zn", "Zn", "Zn", "Zn", "Zn", "Zn", "Zn", "Zn", "Zn", "Zn", "Zn", "Zn", "Zn", "Zn", "Zn", "Zn", "Zn", "Zn", "Zn", "Zn", "Zn", "Zn", "Zn", "Zn", "Zn", "Zn", "Zn", "Zn", "Zn", "Zn", "Zn", "Zn", "Zn", "Zn", "Zn", "Zn", "Zn"], "cartesian_positions_angstrom": [[-12.403, 4.48, -14.311], [-2.582, 4.986, -14.188], [-9.694, 4.022, -14.206], [-6.161, 1.163, -14.076], [-5.19, 5.43, -14.117], [-3.584, 0.76, -14.191], [-7.011, 3.545, -14.007], [-10.547, 6.463, -13.78], [-1.784, 2.556, -13.885], [-4.454, 3.031, -13.259], [-0.69, 0.172, -13.802], [-8.769, 1.656, -13.697], [-7.951, 6.0, -13.71], [-11.39, 2.072, -13.696], [-11.013, 4.579, -12.015], [-1.109, 5.07, -11.959], [-3.693, 5.283, -11.827], [-6.309, 5.179, -11.845], [-2.37, 0.623, -11.847], [-8.503, 4.096, -11.777], [-4.911, 0.7, -11.667], [-0.235, 2.779, -11.691], [-8.422, 0.189, -11.392], [-11.965, 0.162, -11.339], [-4.3, 3.216, -10.786], [-6.635, 1.02, -10.112], [-10.178, 0.924, -10.049], [-10.161, 3.284, -10.066], [-6.627, 3.391, -10.025], [-2.098, 3.665, -10.05], [-1.258, 1.36, -9.948], [-10.438, 4.155, -7.914], [-6.335, 4.217, -7.853], [-2.095, 4.333, -7.839], [-6.253, 6.759, -7.795], [-2.017, 0.096, -7.761], [-10.382, 6.694, -7.716], [-8.384, 3.377, -6.578], [-8.317, 0.831, -6.59], [-4.21, 3.441, -6.64], [-4.157, 0.868, -6.668], [-12.534, 3.415, -6.618], [-12.434, 0.862, -6.579], [-4.17, 0.003, -4.214], [-4.17, 4.226, -4.214], [-12.511, 0.003, -4.214], [-12.511, 4.226, -4.214], [-8.341, 0.003, -4.214], [-8.341, 4.226, -4.214], [-6.256, 3.392, -3.01], [-6.256, 0.837, -3.01], [-2.085, 3.392, -3.01], [-2.085, 0.837, -3.01], [-10.426, 3.392, -3.01], [-10.426, 0.837, -3.01], [-2.085, 0.003, -0.602], [-2.085, 4.226, -0.602], [-10.426, 0.003, -0.602], [-10.426, 4.226, -0.602], [-6.256, 0.003, -0.602], [-6.256, 4.226, -0.602], [-4.17, 3.392, 0.602], [-4.17, 0.837, 0.602], [-12.511, 3.392, 0.602], [-12.511, 0.837, 0.602], [-8.341, 3.392, 0.602], [-8.341, 0.837, 0.602], [-12.511, 0.003, 3.01], [-12.511, 4.226, 3.01], [-8.341, 0.003, 3.01], [-8.341, 4.226, 3.01], [-4.17, 0.003, 3.01], [-4.17, 4.226, 3.01], [-2.085, 3.392, 4.214], [-2.085, 0.837, 4.214], [-10.426, 3.392, 4.214], [-10.426, 0.837, 4.214], [-6.256, 3.392, 4.214], [-6.256, 0.837, 4.214], [-10.416, -0.029, 6.593], [-10.449, 4.192, 6.652], [-6.272, -0.049, 6.577], [-6.256, 4.177, 6.667], [-2.09, -0.048, 6.575], [-2.09, 4.181, 6.656], [-4.182, 0.81, 7.726], [-0.01, 0.801, 7.745], [-8.33, 0.804, 7.782], [-8.359, 3.356, 7.83], [-4.168, 3.358, 7.879], [-12.525, 3.353, 7.862], [-4.189, 6.686, 10.058], [-0.042, 6.696, 10.105], [-8.333, -0.036, 10.172], [-8.47, 4.192, 10.286], [-4.08, 4.144, 10.341], [-0.048, 4.144, 10.35], [-10.467, 1.03, 11.034], [-2.114, 0.927, 11.169], [-10.475, 3.358, 11.176], [-6.227, 0.863, 11.286], [-2.091, 3.296, 11.404], [-6.316, 3.479, 11.589], [-2.433, 6.757, 13.378], [-10.536, 1.286, 13.405], [-5.177, 0.42, 13.436], [-4.235, 4.867, 13.872], [-11.411, 3.796, 13.832], [-1.593, 4.324, 13.835], [-0.608, 1.899, 13.949], [-9.691, 5.69, 14.034], [-8.79, 3.259, 13.973], [-6.99, 5.183, 13.981], [-3.42, 2.353, 13.975], [-12.304, 6.24, 14.121], [-8.023, 0.835, 14.098], [-6.01, 2.773, 14.259], [-2.173, 1.361, 16.064], [-6.482, 6.775, 16.032], [-3.06, 3.82, 16.24], [-0.352, 3.355, 16.266], [-1.338, 5.735, 16.242], [-10.225, 2.82, 16.223], [-8.436, 4.964, 16.324], [-3.952, 6.239, 16.459], [-11.04, 5.358, 16.39], [-4.775, 1.877, 16.495], [-5.706, 4.311, 16.377], [-12.068, 0.919, 16.37], [-7.6, 2.373, 16.302], [-7.81, 0.825, 18.337], [-6.93, 5.228, 18.551], [-6.026, 2.828, 18.747], [-10.443, 1.317, 18.36], [-9.582, 5.673, 18.614], [-8.714, 3.234, 18.593], [-0.656, 1.892, 18.677], [-12.236, 6.231, 18.717], [-11.374, 3.779, 18.638], [-3.292, 2.383, 18.661], [-2.391, 6.746, 18.568], [-1.525, 4.321, 18.549], [-5.096, 0.436, 18.733], [-4.235, 4.79, 18.708], [-7.544, 2.362, 20.934], [-6.668, 6.69, 20.783], [-5.763, 4.28, 21.07], [-10.174, 2.853, 20.934], [-9.314, 0.427, 20.714], [-8.413, 4.775, 21.088], [-0.359, 3.335, 20.928], [-11.978, 0.91, 20.921], [-11.078, 5.274, 21.067], [-3.094, 3.801, 20.903], [-2.19, 1.391, 20.936], [-1.281, 5.761, 20.926], [-4.875, 1.866, 21.12], [-3.97, 6.216, 21.044], [-7.803, 0.844, 23.05], [-6.91, 5.19, 23.369], [-6.014, 2.806, 23.506], [-10.47, 1.322, 23.095], [-9.578, 5.638, 23.376], [-8.668, 3.236, 23.546], [-0.634, 1.858, 23.258], [-12.316, 6.155, 23.382], [-11.335, 3.762, 23.311], [-3.353, 2.359, 23.381], [-2.422, 6.707, 23.277], [-1.585, 4.298, 23.096], [-5.135, 0.405, 23.277], [-4.238, 4.783, 23.364]]}, "structure_relaxed_in_r2scan": {"lattice_angstrom": [[0.0, 6.778, 0.0], [-12.511, 0.0, 0.0], [3.164, 2.835, 39.913]], "species": ["Zn", "Zn", "Zn", "Zn", "Zn", "Zn", "Zn", "Zn", "Zn", "Zn", "Zn", "Zn", "Zn", "Zn", "Zn", "Zn", "Zn", "Zn", "Zn", "Zn", "Zn", "Zn", "Zn", "Zn", "S", "S", "S", "Zn", "Zn", "Zn", "S", "S", "S", "S", "Cd", "Cd", "Cd", "Cd", "S", "Cd", "S", "Cd", "S", "Cd", "S", "Cd", "S", "Cd", "S", "Cd", "S", "Cd", "S", "Cd", "S", "Cd", "S", "Cd", "S", "Cd", "S", "Cd", "S", "Cd", "S", "Cd", "S", "Cd", "S", "Cd", "S", "Cd", "S", "Cd", "S", "Cd", "S", "Cd", "S", "Cd", "S", "Cd", "S", "Cd", "S", "S", "S", "S", "Cd", "Cd", "Cd", "Cd", "Cd", "Cd", "S", "S", "S", "S", "S", "Zn", "S", "Zn", "Cd", "Zn", "Zn", "Zn", "Zn", "Zn", "Zn", "Zn", "Zn", "Zn", "Zn", "Zn", "Zn", "Zn", "Zn", "Zn", "Zn", "Zn", "Zn", "Zn", "Zn", "Zn", "Zn", "Zn", "Zn", "Zn", "Zn", "Zn", "Zn", "Zn", "Zn", "Zn", "Zn", "Zn", "Zn", "Zn", "Zn", "Zn", "Zn", "Zn", "Zn", "Zn", "Zn", "Zn", "Zn", "Zn", "Zn", "Zn", "Zn", "Zn", "Zn", "Zn", "Zn", "Zn", "Zn", "Zn", "Zn", "Zn", "Zn", "Zn", "Zn", "Zn", "Zn", "Zn", "Zn", "Zn", "Zn", "Zn", "Zn", "Zn"], "cartesian_positions_angstrom": [[-12.453, 4.442, -14.285], [-2.626, 4.937, -14.194], [-9.705, 3.997, -14.143], [-6.19, 1.155, -14.092], [-5.25, 5.438, -14.164], [-3.57, 0.734, -14.252], [-7.057, 3.535, -13.952], [-10.611, 6.436, -13.88], [-1.765, 2.53, -13.946], [-4.425, 3.037, -13.292], [-0.756, 0.115, -13.905], [-8.799, 1.625, -13.821], [-8.026, 6.011, -13.686], [-11.451, 2.07, -13.648], [-10.996, 4.677, -11.965], [-1.116, 5.114, -11.915], [-3.744, 5.33, -11.838], [-6.328, 5.282, -11.862], [-2.321, 0.618, -11.884], [-8.496, 4.179, -11.718], [-4.887, 0.789, -11.651], [-0.172, 2.856, -11.587], [-8.353, 0.132, -11.297], [-11.89, 0.319, -11.515], [-4.302, 3.295, -10.778], [-6.59, 1.068, -10.063], [-10.149, 0.928, -10.074], [-10.115, 3.279, -10.069], [-6.662, 3.43, -10.054], [-2.091, 3.636, -10.025], [-1.275, 1.342, -9.935], [-10.433, 4.147, -7.912], [-6.335, 4.225, -7.851], [-2.094, 4.336, -7.817], [-6.249, 6.762, -7.791], [-2.013, 0.102, -7.764], [-10.378, 6.689, -7.763], [-8.38, 3.372, -6.596], [-8.324, 0.828, -6.58], [-4.216, 3.436, -6.66], [-4.151, 0.872, -6.644], [-12.519, 3.405, -6.633], [-12.418, 0.856, -6.57], [-4.17, 0.003, -4.214], [-4.17, 4.226, -4.214], [-12.511, 0.003, -4.214], [-12.511, 4.226, -4.214], [-8.341, 0.003, -4.214], [-8.341, 4.226, -4.214], [-6.256, 3.392, -3.01], [-6.256, 0.837, -3.01], [-2.085, 3.392, -3.01], [-2.085, 0.837, -3.01], [-10.426, 3.392, -3.01], [-10.426, 0.837, -3.01], [-2.085, 0.003, -0.602], [-2.085, 4.226, -0.602], [-10.426, 0.003, -0.602], [-10.426, 4.226, -0.602], [-6.256, 0.003, -0.602], [-6.256, 4.226, -0.602], [-4.17, 3.392, 0.602], [-4.17, 0.837, 0.602], [-12.511, 3.392, 0.602], [-12.511, 0.837, 0.602], [-8.341, 3.392, 0.602], [-8.341, 0.837, 0.602], [-12.511, 0.003, 3.01], [-12.511, 4.226, 3.01], [-8.341, 0.003, 3.01], [-8.341, 4.226, 3.01], [-4.17, 0.003, 3.01], [-4.17, 4.226, 3.01], [-2.085, 3.392, 4.214], [-2.085, 0.837, 4.214], [-10.426, 3.392, 4.214], [-10.426, 0.837, 4.214], [-6.256, 3.392, 4.214], [-6.256, 0.837, 4.214], [-10.398, -0.039, 6.593], [-10.444, 4.191, 6.632], [-6.28, -0.055, 6.579], [-6.257, 4.18, 6.651], [-2.052, -0.066, 6.568], [-2.08, 4.175, 6.638], [-4.159, 0.809, 7.643], [0.014, 0.794, 7.73], [-8.328, 0.806, 7.775], [-8.359, 3.352, 7.83], [-4.164, 3.343, 7.863], [-12.517, 3.337, 7.854], [-4.124, 6.662, 9.974], [0.007, 6.677, 10.106], [-8.31, -0.019, 10.194], [-8.496, 4.204, 10.253], [-4.052, 4.132, 10.292], [-0.041, 4.128, 10.314], [-10.448, 1.028, 11.068], [-2.084, 0.895, 11.106], [-10.487, 3.345, 11.131], [-6.143, 0.87, 11.142], [-2.083, 3.248, 11.347], [-6.314, 3.478, 11.517], [-2.464, 6.737, 13.315], [-10.524, 1.279, 13.467], [-5.241, 0.397, 13.344], [-4.223, 4.872, 13.83], [-11.417, 3.768, 13.787], [-1.603, 4.324, 13.702], [-0.684, 1.893, 13.872], [-9.697, 5.674, 14.003], [-8.754, 3.23, 13.926], [-6.964, 5.181, 13.912], [-3.415, 2.337, 13.914], [-12.334, 6.183, 14.005], [-7.972, 0.805, 14.11], [-6.009, 2.748, 14.133], [-2.164, 1.422, 16.1], [-6.534, 6.785, 16.163], [-3.056, 3.873, 16.154], [-0.383, 3.407, 16.211], [-1.314, 5.806, 16.283], [-10.22, 2.835, 16.175], [-8.451, 4.926, 16.228], [-3.937, 6.278, 16.371], [-11.074, 5.386, 16.336], [-4.762, 1.913, 16.389], [-5.693, 4.339, 16.241], [-12.03, 0.966, 16.187], [-7.568, 2.39, 16.276], [-7.823, 0.835, 18.415], [-6.936, 5.223, 18.578], [-6.037, 2.803, 18.643], [-10.501, 1.305, 18.312], [-9.615, 5.691, 18.552], [-8.737, 3.244, 18.537], [-0.692, 1.855, 18.698], [-12.291, 6.212, 18.787], [-11.413, 3.773, 18.612], [-3.325, 2.344, 18.729], [-2.451, 6.71, 18.675], [-1.554, 4.287, 18.564], [-5.123, 0.398, 18.743], [-4.237, 4.751, 18.655], [-7.54, 2.392, 21.039], [-6.654, 6.734, 20.995], [-5.769, 4.302, 20.971], [-10.169, 2.877, 21.007], [-9.306, 0.464, 20.825], [-8.417, 4.811, 21.038], [-0.375, 3.37, 21.028], [-11.964, 0.952, 20.979], [-11.054, 5.314, 21.132], [-3.106, 3.833, 20.982], [-2.211, 1.424, 21.074], [-1.293, 5.805, 21.122], [-4.887, 1.896, 21.206], [-3.986, 6.243, 21.209], [-7.796, 0.862, 23.332], [-6.91, 5.207, 23.491], [-6.01, 2.823, 23.682], [-10.461, 1.337, 23.292], [-9.54, 5.66, 23.607], [-8.675, 3.267, 23.727], [-0.642, 1.842, 23.435], [-12.269, 6.176, 23.506], [-11.337, 3.778, 23.44], [-3.389, 2.371, 23.565], [-2.444, 6.705, 23.555], [-1.6, 4.277, 23.29], [-5.157, 0.412, 23.477], [-4.261, 4.799, 23.568]]}}], "notes_on_the_results": {"notes": ["in cells 1, 2 and 3 the two interfaces together are rich in the semiconductor's anions, as the search could choose among a face's endings and add atoms; a real contact with fewer to draw on could have another barrier", "at electron barriers under 0.18 eV the Fermi level is inside r²SCAN's own conduction band, whose electrons may hold the barrier up", "in 1 of its 3 cells the two crystals have mixed, so the interface isn't abrupt: the barrier there is that of the mixed layer found, and not of the contact's own crystal and face, and the interface energy includes the heat of that reaction, as far as this thin cell and short search let it go", "the search could add or remove atoms at the chemical potentials given, as if from a reservoir, and the interface energy includes what that gained; had the two crystals been their only source, with pure elements left over, the same cells would give 0.54 J/m², or less if those elements reacted in turn", "in cell 2 the thin contact has sheared, changed its structure or lost its order, as most atoms in its middle have left its crystal's sites, and the interface energy includes what that gained", "the learned potential has this contact's own cell up to 12% from r²SCAN's, so its choice of cells is less sure", "the calculated gap is 0.2 to 0.4 eV narrower than the measured one"]}, "run_times": ["structure search with the learned potential PET-MAD, 3 runs (100 to 172 atoms): 767 to 1,183 s each on 16 vCPUs (AMD EPYC).", "r²SCAN relaxation in our DFT code, 3 runs (100 to 172 atoms): 139 to 341 s each on 16 vCPUs (AMD EPYC, Intel Xeon).", "r²SCAN single point in our DFT code (100 atoms): 885 s on 16 vCPUs (AMD EPYC).", "r²SCAN single point in our DFT code (171 atoms): 195 s on 60 vCPUs (AMD EPYC).", "r²SCAN single point in our DFT code (172 atoms): 245 s on 16 vCPUs (AMD EPYC).", "r²SCAN relaxation of the bulk contact, strained and unstrained, in our DFT code, 3 runs (2 atoms): 594 to 1,421 s each on 4 vCPUs (Intel Xeon)."]}